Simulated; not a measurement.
{"formula": "NdZnB5O10", "space_group": "P2_1/c", "property": "orbital make-up of the electronic states", "method": {"name": "r²SCAN, with Löwdin's projections of the states", "program": "our DFT code", "known_error": "In our tests on 61 crystals, our DFT code and VASP agreed within 0.05 eV on a centre and 1 point on a share nine times in ten, but another choice of orbitals often changes a share by 10 to 60% of itself, and typically moves a centre by 0.1 eV, or by 0.3 for an early metal's d and 0.7 for a metal's p."}, "notes": ["Our DFT code projects the states on free atoms' orbitals, made orthogonal by Löwdin's method, and our own script averages over energy, so counts and shares are approximate.", "A shell's centre is the mean energy of the middle 80% of its filled states, over all its element's atoms, and its marks are the means around their 10% and 90% points. Its count includes its share of the bonds, so a formally empty shell has one too.", "What a shell has below the lowest energy that is counted, as in the 2s bands of N, O and F, is left out, so its count can be short.", "In our tests against measurement (in arXiv:1505.05245 and arXiv:2007.11150), r²SCAN put the d states of Zn and Cd 1.6 to 3.2 eV too high.", "Energies are from the valence-band top, and states are counted down to −12 eV, or −17 for Zn 3d. A shell may have gaps between its marks, so its centre is a mean and needn't be a level. Weight in a distant band can pull a mark far out, and the centre too.", "The shares of the highest filled and the lowest empty state are means over any states that are degenerate with them. Those within 0.3 eV can differ, since a flatter band nearby can outweigh that state.", "The d shell of Nd is wide enough to take in part of the neighbours' states, so its weight in the filled states can be too high.", "The remaining notes are on the crystal's structure and ground state.", "Nd is calculated as trivalent, with its 4f electrons held in the core, so their moment and levels are left out. Its PAW file is pslibrary's, regenerated with an added f projector that was set by agreement with VASP.", "The gap in r²SCAN is usually too narrow, but the 4f levels that are left out, above all Pr's and Tb's, can really lie inside a wide gap, and make the real one narrower still."], "caution": "Some of these results are doubtful; see the notes after them.", "values": {"filled_shells": {"Nd 5d": {"electrons_per_atom": 1.1, "centre_eV": -2.87, "lower_mark_eV": -6.0, "upper_mark_eV": -0.9}, "Zn 3d": {"electrons_per_atom": 10.0, "centre_eV": -3.96, "lower_mark_eV": -5.1, "upper_mark_eV": -2.1}, "B 2p": {"electrons_per_atom": 1.1, "centre_eV": -5.21, "lower_mark_eV": -7.5, "upper_mark_eV": -2.3}, "O 2p": {"electrons_per_atom": 4.9, "centre_eV": -3.04, "lower_mark_eV": -7.1, "upper_mark_eV": -0.5}}, "shares_within_0.3_eV_of_the_valence_band_top_percent": {"O 2p": 92, "Zn 3d": 5, "Nd 5d": 1, "B 2p": 1, "the rest": 2}, "shares_within_0.3_eV_of_the_conduction_band_bottom_percent": {"Nd 5d": 12, "O 2p": 10, "B 2p": 7, "the rest": 71}, "shares_of_the_highest_filled_state_percent": {"O 2p": 92, "Zn 3d": 4, "Nd 5d": 1, "B 2p": 1, "the rest": 2}, "shares_of_the_lowest_empty_state_percent": {"Nd 5d": 9, "O 2p": 8, "B 2p": 6, "the rest": 77}}, "structure": {"cell": {"a": 8.691, "b": 7.604, "c": 12.517, "beta": 130.98}, "sites": [["Nd", "4e", 0.0536, 0.1848, 0.2354], ["Zn", "4e", 0.4871, 0.588, 0.8779], ["B", "4e", 0.0928, 0.6731, 0.6092], ["B", "4e", 0.1548, 0.5964, 0.0027], ["B", "4e", 0.2715, 0.033, 0.0529], ["B", "4e", 0.3502, 0.5805, 0.2644], ["B", "4e", 0.485, 0.1865, 0.9147], ["O", "4e", 0.0278, 0.7236, 0.9878], ["O", "4e", 0.0877, 0.1064, 0.9153], ["O", "4e", 0.1182, 0.5432, 0.8859], ["O", "4e", 0.2068, 0.7152, 0.237], ["O", "4e", 0.2304, 0.5243, 0.6457], ["O", "4e", 0.3174, 0.5363, 0.1347], ["O", "4e", 0.3221, 0.0843, 0.8106], ["O", "4e", 0.3209, 0.6266, 0.5094], ["O", "4e", 0.4328, 0.1517, 0.431], ["O", "4e", 0.4448, 0.1524, 0.1296]], "relaxed_in": "r²SCAN", "starting_structure": "a measured one from the Crystallography Open Database"}, "ground_state": {"method": "r²SCAN", "program": "our DFT code", "energy_above_hull_meV_per_atom": 0, "magnetic_order_without_4f_moments": "none"}, "notes_on_the_results": {"notes": ["The rest of the states lies in shells that aren't named, such as most elements' outer s, or in no orbital, as between the atoms. At the conduction-band bottom it is so large that the named shells are a poor description. Most metals' empty p shells aren't projected on, so their neighbours' counts and shares take in part of that weight."]}, "run_times": {"this_property": ["Our DFT code, r²SCAN single point with density of states (68 atoms, 36 k-points, 336-point k-mesh for the density of states): 4.0 min on 16 vCPUs (AMD EPYC)."]}}